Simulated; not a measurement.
{"formula": "SrTeO4", "space_group": "Pbcn", "property": "shifts of the vibrations at Γ with pressure", "method": {"name": "harmonic modes at Γ, from force constants by perturbation theory in r²SCAN, in cells with 2% less and more volume, with the shape and atoms relaxed", "program": "The DFT code, with our own scripts for the modes and their slopes", "known_error": "In our tests on 14 insulators without moments, half of 62 measured slopes, all under 10 cm⁻¹ per GPa, were met within 0.4, and nine in ten within 1.1."}, "notes": ["A Grüneisen parameter is −d ln ν/d ln V, and a slope is that times the frequency over the bulk modulus, both at zero pressure and 0 K.", "Under 50 cm⁻¹ neither a Grüneisen parameter nor a slope counts as a value, since a small error in the forces can change them much.", "In our tests, two codes' Grüneisen parameters differed by up to 0.15 for lines above 170 cm⁻¹, and mostly by up to 0.4 for those from 90 to 150, and none under 90 was compared. For a line near 90 cm⁻¹ that pressure softens fast, they were −5.9 and −4.4.", "Polar modes are taken at their transverse frequencies.", "The values leave out spin–orbit coupling.", "The remaining notes are on the crystal's structure and ground state.", "The gap in r²SCAN is typically 20 to 30% too narrow, by our tests."], "structure": {"cell": {"a": 5.6, "b": 13.15, "c": 5.03}, "sites": [["Sr", "4c", 0, 0.1664, 0.25], ["Te", "4c", 0, 0.4302, 0.25], ["O", "8d", 0.1874, 0.4577, 0.5724], ["O", "8d", 0.2143, 0.3333, 0.1314]], "relaxed_in": "r²SCAN", "starting_structure": "a measured one from the Crystallography Open Database"}, "values": {"highest_mode_slope_cm-1_per_GPa": 5.8, "highest_mode_gruneisen_parameter": 0.61, "least_gruneisen_parameter_of_modes_from_50_cm-1": -0.6, "modes": [{"frequency_cm-1": 45, "symmetry": "B1g", "allowed_in": "Raman", "gruneisen_parameter": null, "slope_cm-1_per_GPa": null, "kinetic_energy_and_motion": "Sr 62%, O 25%"}, {"frequency_cm-1": 54, "symmetry": "B1u", "allowed_in": "infrared", "gruneisen_parameter": -0.6, "slope_cm-1_per_GPa": -0.4, "kinetic_energy_and_motion": "Te 56%, O 26%, Sr 19%"}, {"frequency_cm-1": 55, "symmetry": "B3u", "allowed_in": "infrared", "gruneisen_parameter": -0.5, "slope_cm-1_per_GPa": -0.4, "kinetic_energy_and_motion": "Te 57%, O 22%, Sr 20%"}, {"frequency_cm-1": 64, "symmetry": "B3g", "allowed_in": "Raman", "gruneisen_parameter": 0.6, "slope_cm-1_per_GPa": 0.5, "kinetic_energy_and_motion": "Sr 38%, O 34%, Te 28%"}, {"frequency_cm-1": 95, "symmetry": "B1u", "allowed_in": "infrared", "gruneisen_parameter": 1.4, "slope_cm-1_per_GPa": 1.6, "kinetic_energy_and_motion": "Sr 63%, O 19%, Te 18%"}, {"frequency_cm-1": 101, "symmetry": "B3g", "allowed_in": "Raman", "gruneisen_parameter": 2.4, "slope_cm-1_per_GPa": 2.9, "kinetic_energy_and_motion": "Sr 96%"}, {"frequency_cm-1": 106, "symmetry": "Au", "allowed_in": "neither Raman nor infrared", "gruneisen_parameter": 1.2, "slope_cm-1_per_GPa": 1.6, "kinetic_energy_and_motion": "Te 67%, O 25%"}, {"frequency_cm-1": 112, "symmetry": "B3u", "allowed_in": "infrared", "gruneisen_parameter": 2.5, "slope_cm-1_per_GPa": 3.4, "kinetic_energy_and_motion": "Sr 70%, O 15%"}, {"frequency_cm-1": 119, "symmetry": "B1g", "allowed_in": "Raman", "gruneisen_parameter": 1.7, "slope_cm-1_per_GPa": 2.4, "kinetic_energy_and_motion": "Sr 48%, Te 37%"}, {"frequency_cm-1": 129, "symmetry": "Ag", "allowed_in": "Raman", "gruneisen_parameter": 1.1, "slope_cm-1_per_GPa": 1.7, "kinetic_energy_and_motion": "Sr 84%"}, {"frequency_cm-1": 131, "symmetry": "B3u", "allowed_in": "infrared", "gruneisen_parameter": 0.2, "slope_cm-1_per_GPa": 0.4, "kinetic_energy_and_motion": "Sr 57%, O 33%"}, {"frequency_cm-1": 139, "symmetry": "B1g", "allowed_in": "Raman", "gruneisen_parameter": 0.5, "slope_cm-1_per_GPa": 0.8, "kinetic_energy_and_motion": "Sr 61%, O 35%"}, {"frequency_cm-1": 140, "symmetry": "B1u", "allowed_in": "infrared", "gruneisen_parameter": 0.7, "slope_cm-1_per_GPa": 1.1, "kinetic_energy_and_motion": "Sr 64%, O 29%"}, {"frequency_cm-1": 147, "symmetry": "Au", "allowed_in": "neither Raman nor infrared", "gruneisen_parameter": 2.1, "slope_cm-1_per_GPa": 3.7, "kinetic_energy_and_motion": "Sr 91%"}, {"frequency_cm-1": 155, "symmetry": "B3g", "allowed_in": "Raman", "gruneisen_parameter": 1.1, "slope_cm-1_per_GPa": 2.1, "kinetic_energy_and_motion": "Sr 58%, O 23%, Te 19%"}, {"frequency_cm-1": 156, "symmetry": "B2g", "allowed_in": "Raman", "gruneisen_parameter": 1.3, "slope_cm-1_per_GPa": 2.4, "kinetic_energy_and_motion": "Sr 86%"}, {"frequency_cm-1": 166, "symmetry": "B2u", "allowed_in": "infrared", "gruneisen_parameter": 2.1, "slope_cm-1_per_GPa": 4.2, "kinetic_energy_and_motion": "Sr 67%, Te 19%"}, {"frequency_cm-1": 193, "symmetry": "B3g", "allowed_in": "Raman", "gruneisen_parameter": 0.31, "slope_cm-1_per_GPa": 0.7, "kinetic_energy_and_motion": "O 56%, Te 44%"}, {"frequency_cm-1": 194, "symmetry": "Ag", "allowed_in": "Raman", "gruneisen_parameter": 0.17, "slope_cm-1_per_GPa": 0.4, "kinetic_energy_and_motion": "O 100%"}, {"frequency_cm-1": 196, "symmetry": "B1g", "allowed_in": "Raman", "gruneisen_parameter": 1.01, "slope_cm-1_per_GPa": 2.4, "kinetic_energy_and_motion": "Te 41%, O 41%, Sr 18%"}, {"frequency_cm-1": 202, "symmetry": "Au", "allowed_in": "neither Raman nor infrared", "gruneisen_parameter": 0.27, "slope_cm-1_per_GPa": 0.7, "kinetic_energy_and_motion": "O 99%"}, {"frequency_cm-1": 216, "symmetry": "B2g", "allowed_in": "Raman", "gruneisen_parameter": 0.4, "slope_cm-1_per_GPa": 1.1, "kinetic_energy_and_motion": "O 99%"}, {"frequency_cm-1": 225, "symmetry": "B2u", "allowed_in": "infrared", "gruneisen_parameter": 0.51, "slope_cm-1_per_GPa": 1.4, "kinetic_energy_and_motion": "O 99%"}, {"frequency_cm-1": 231, "symmetry": "B1u", "allowed_in": "infrared", "gruneisen_parameter": 0.98, "slope_cm-1_per_GPa": 2.8, "kinetic_energy_and_motion": "O 82%"}, {"frequency_cm-1": 236, "symmetry": "B3u", "allowed_in": "infrared", "gruneisen_parameter": 1.4, "slope_cm-1_per_GPa": 4.0, "kinetic_energy_and_motion": "O 76%"}, {"frequency_cm-1": 236, "symmetry": "B2g", "allowed_in": "Raman", "gruneisen_parameter": 0.73, "slope_cm-1_per_GPa": 2.1, "kinetic_energy_and_motion": "Te 71%, O 18%"}, {"frequency_cm-1": 239, "symmetry": "Ag", "allowed_in": "Raman", "gruneisen_parameter": 1.22, "slope_cm-1_per_GPa": 3.5, "kinetic_energy_and_motion": "Te 63%, O 22%, Sr 16%"}, {"frequency_cm-1": 249, "symmetry": "B1g", "allowed_in": "Raman", "gruneisen_parameter": 1.04, "slope_cm-1_per_GPa": 3.1, "kinetic_energy_and_motion": "O 79%"}, {"frequency_cm-1": 253, "symmetry": "B3g", "allowed_in": "Raman", "gruneisen_parameter": 1.08, "slope_cm-1_per_GPa": 3.3, "kinetic_energy_and_motion": "O 77%, Te 19%"}, {"frequency_cm-1": 257, "symmetry": "B1u", "allowed_in": "infrared", "gruneisen_parameter": 1.44, "slope_cm-1_per_GPa": 4.5, "kinetic_energy_and_motion": "O 71%, Sr 16%"}, {"frequency_cm-1": 258, "symmetry": "B3u", "allowed_in": "infrared", "gruneisen_parameter": 1.09, "slope_cm-1_per_GPa": 3.4, "kinetic_energy_and_motion": "O 79%"}, {"frequency_cm-1": 289, "symmetry": "B3g", "allowed_in": "Raman", "gruneisen_parameter": 0.59, "slope_cm-1_per_GPa": 2.0, "kinetic_energy_and_motion": "O 68%, Te 31%"}, {"frequency_cm-1": 289, "symmetry": "B1g", "allowed_in": "Raman", "gruneisen_parameter": 0.63, "slope_cm-1_per_GPa": 2.2, "kinetic_energy_and_motion": "O 66%, Te 33%"}, {"frequency_cm-1": 313, "symmetry": "Ag", "allowed_in": "Raman", "gruneisen_parameter": 0.3, "slope_cm-1_per_GPa": 1.1, "kinetic_energy_and_motion": "O 90%"}, {"frequency_cm-1": 319, "symmetry": "B2g", "allowed_in": "Raman", "gruneisen_parameter": 0.31, "slope_cm-1_per_GPa": 1.2, "kinetic_energy_and_motion": "O 92%"}, {"frequency_cm-1": 347, "symmetry": "B3u", "allowed_in": "infrared", "gruneisen_parameter": 0.61, "slope_cm-1_per_GPa": 2.6, "kinetic_energy_and_motion": "O 86%"}, {"frequency_cm-1": 348, "symmetry": "B1u", "allowed_in": "infrared", "gruneisen_parameter": 0.66, "slope_cm-1_per_GPa": 2.8, "kinetic_energy_and_motion": "O 84%"}, {"frequency_cm-1": 364, "symmetry": "B1g", "allowed_in": "Raman", "gruneisen_parameter": 0.46, "slope_cm-1_per_GPa": 2.0, "kinetic_energy_and_motion": "O 53%, Te 46%"}, {"frequency_cm-1": 367, "symmetry": "B3g", "allowed_in": "Raman", "gruneisen_parameter": 0.49, "slope_cm-1_per_GPa": 2.2, "kinetic_energy_and_motion": "O 55%, Te 43%"}, {"frequency_cm-1": 378, "symmetry": "B2u", "allowed_in": "infrared", "gruneisen_parameter": 0.26, "slope_cm-1_per_GPa": 1.2, "kinetic_energy_and_motion": "O 86%"}, {"frequency_cm-1": 390, "symmetry": "Au", "allowed_in": "neither Raman nor infrared", "gruneisen_parameter": 0.35, "slope_cm-1_per_GPa": 1.6, "kinetic_energy_and_motion": "O 95%"}, {"frequency_cm-1": 421, "symmetry": "Ag", "allowed_in": "Raman", "gruneisen_parameter": 0.85, "slope_cm-1_per_GPa": 4.3, "kinetic_energy_and_motion": "O 95%"}, {"frequency_cm-1": 430, "symmetry": "Au", "allowed_in": "neither Raman nor infrared", "gruneisen_parameter": 0.75, "slope_cm-1_per_GPa": 3.9, "kinetic_energy_and_motion": "O 98%"}, {"frequency_cm-1": 433, "symmetry": "B2u", "allowed_in": "infrared", "gruneisen_parameter": 0.73, "slope_cm-1_per_GPa": 3.8, "kinetic_energy_and_motion": "O 95%"}, {"frequency_cm-1": 450, "symmetry": "B2g", "allowed_in": "Raman", "gruneisen_parameter": 0.93, "slope_cm-1_per_GPa": 5.1, "kinetic_energy_and_motion": "O 95%"}, {"frequency_cm-1": 510, "symmetry": "B1u", "allowed_in": "infrared", "gruneisen_parameter": 0.91, "slope_cm-1_per_GPa": 5.6, "kinetic_energy_and_motion": "O 97%; stretches Te–O"}, {"frequency_cm-1": 510, "symmetry": "B3u", "allowed_in": "infrared", "gruneisen_parameter": 0.9, "slope_cm-1_per_GPa": 5.5, "kinetic_energy_and_motion": "O 97%; stretches Te–O"}, {"frequency_cm-1": 527, "symmetry": "Ag", "allowed_in": "Raman", "gruneisen_parameter": 0.66, "slope_cm-1_per_GPa": 4.2, "kinetic_energy_and_motion": "O 98%; stretches Te–O"}, {"frequency_cm-1": 535, "symmetry": "B2g", "allowed_in": "Raman", "gruneisen_parameter": 0.67, "slope_cm-1_per_GPa": 4.4, "kinetic_energy_and_motion": "O 97%; stretches Te–O"}, {"frequency_cm-1": 546, "symmetry": "B3g", "allowed_in": "Raman", "gruneisen_parameter": 0.82, "slope_cm-1_per_GPa": 5.4, "kinetic_energy_and_motion": "O 99%; stretches Te–O"}, {"frequency_cm-1": 549, "symmetry": "B1g", "allowed_in": "Raman", "gruneisen_parameter": 0.81, "slope_cm-1_per_GPa": 5.4, "kinetic_energy_and_motion": "O 99%; stretches Te–O"}, {"frequency_cm-1": 550, "symmetry": "B2u", "allowed_in": "infrared", "gruneisen_parameter": 0.95, "slope_cm-1_per_GPa": 6.3, "kinetic_energy_and_motion": "O 93%; stretches Te–O"}, {"frequency_cm-1": 573, "symmetry": "Au", "allowed_in": "neither Raman nor infrared", "gruneisen_parameter": 0.88, "slope_cm-1_per_GPa": 6.1, "kinetic_energy_and_motion": "O 96%; stretches Te–O"}, {"frequency_cm-1": 577, "symmetry": "B3u", "allowed_in": "infrared", "gruneisen_parameter": 0.61, "slope_cm-1_per_GPa": 4.3, "kinetic_energy_and_motion": "O 80%, Te 20%; stretches Te–O"}, {"frequency_cm-1": 578, "symmetry": "B1u", "allowed_in": "infrared", "gruneisen_parameter": 0.61, "slope_cm-1_per_GPa": 4.2, "kinetic_energy_and_motion": "O 80%, Te 20%; stretches Te–O"}, {"frequency_cm-1": 636, "symmetry": "B2u", "allowed_in": "infrared", "gruneisen_parameter": 0.76, "slope_cm-1_per_GPa": 5.9, "kinetic_energy_and_motion": "O 95%; stretches Te–O"}, {"frequency_cm-1": 657, "symmetry": "Ag", "allowed_in": "Raman", "gruneisen_parameter": 0.72, "slope_cm-1_per_GPa": 5.8, "kinetic_energy_and_motion": "O 99%; stretches Te–O"}, {"frequency_cm-1": 659, "symmetry": "B2g", "allowed_in": "Raman", "gruneisen_parameter": 0.72, "slope_cm-1_per_GPa": 5.8, "kinetic_energy_and_motion": "O 99%; stretches Te–O"}, {"frequency_cm-1": 669, "symmetry": "Au", "allowed_in": "neither Raman nor infrared", "gruneisen_parameter": 0.74, "slope_cm-1_per_GPa": 6.0, "kinetic_energy_and_motion": "O 94%; stretches Te–O"}, {"frequency_cm-1": 680, "symmetry": "B1g", "allowed_in": "Raman", "gruneisen_parameter": 0.7, "slope_cm-1_per_GPa": 5.8, "kinetic_energy_and_motion": "O 97%; stretches Te–O"}, {"frequency_cm-1": 680, "symmetry": "B3g", "allowed_in": "Raman", "gruneisen_parameter": 0.71, "slope_cm-1_per_GPa": 5.8, "kinetic_energy_and_motion": "O 97%; stretches Te–O"}, {"frequency_cm-1": 716, "symmetry": "B3u", "allowed_in": "infrared", "gruneisen_parameter": 0.64, "slope_cm-1_per_GPa": 5.5, "kinetic_energy_and_motion": "O 89%; stretches Te–O"}, {"frequency_cm-1": 718, "symmetry": "B3g", "allowed_in": "Raman", "gruneisen_parameter": 0.65, "slope_cm-1_per_GPa": 5.6, "kinetic_energy_and_motion": "O 89%; stretches Te–O"}, {"frequency_cm-1": 728, "symmetry": "B1u", "allowed_in": "infrared", "gruneisen_parameter": 0.62, "slope_cm-1_per_GPa": 5.4, "kinetic_energy_and_motion": "O 89%; stretches Te–O"}, {"frequency_cm-1": 729, "symmetry": "B1g", "allowed_in": "Raman", "gruneisen_parameter": 0.63, "slope_cm-1_per_GPa": 5.6, "kinetic_energy_and_motion": "O 89%; stretches Te–O"}, {"frequency_cm-1": 753, "symmetry": "B2u", "allowed_in": "infrared", "gruneisen_parameter": 0.64, "slope_cm-1_per_GPa": 5.8, "kinetic_energy_and_motion": "O 96%; stretches Te–O"}, {"frequency_cm-1": 783, "symmetry": "Ag", "allowed_in": "Raman", "gruneisen_parameter": 0.59, "slope_cm-1_per_GPa": 5.6, "kinetic_energy_and_motion": "O 91%; stretches Te–O"}, {"frequency_cm-1": 787, "symmetry": "B2g", "allowed_in": "Raman", "gruneisen_parameter": 0.59, "slope_cm-1_per_GPa": 5.6, "kinetic_energy_and_motion": "O 91%; stretches Te–O"}, {"frequency_cm-1": 789, "symmetry": "Au", "allowed_in": "neither Raman nor infrared", "gruneisen_parameter": 0.61, "slope_cm-1_per_GPa": 5.8, "kinetic_energy_and_motion": "O 89%; stretches Te–O"}], "bulk_modulus_GPa": 83, "percent_change_of_axes_for_1_percent_of_volume": {"a": 0.5, "b": 0.25, "c": 0.25}}, "ground_state": {"method": "r²SCAN", "program": "dft", "energy_above_hull_meV_per_atom": 0, "magnetic_order": "none"}, "notes_on_the_results": {"notes": ["A separate calculation of its harmonic spectrum, by frozen waves, found no imaginary mode at its own wavevectors."]}, "run_times": {"this_property": ["r²SCAN relaxation in a fixed cell, 6 runs (24 atoms, 100 k-points): from 15 s (2 steps) to 26 s (5 steps) on 16 vCPUs (AMD EPYC), summing to 2.0 min.", "r²SCAN DFPT Γ-point phonons with their ground state, 3 runs (24 atoms, 24 k-points): 26 to 50 s each on 16 vCPUs (AMD EPYC), summing to 1.8 min.", "Together these used 60 vCPU-minutes."]}}